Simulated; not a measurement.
{"series": "Responses to fields and strains: Fluorite oxides with 2 Y on cation sites and 2 F on anion sites, in a cell of 32 formula units, stress-free", "what_changes": "the host", "about": "These values are gathered from the members' own records, and the series may have further members that aren't given here. A pair of members is compared in the methods that have both. The methods disagree on it if two put it in opposite orders, each by more than any stated margin, and it's otherwise too close to tell if one is within that margin. Signs are counted likewise. A percentage is null where the mean size is within the margin. Agreement between methods doesn't show that they're right.", "quantities": [{"quantity": "the polar phase's mean static permittivity", "methods_and_checks": ["DFT, for one domain at 0 K, from structures that the learned potential PET-MAD proposed. Each functional has its own relaxations. Against measurements, the static permittivity of stress-free cells in r²SCAN+rVV10 had errors of −31 to +145% (8 values) in HfO2 and its alloys and −11 to +27% (6 values) in ZrO2 and its alloys."], "members": [{"member": "Hf0.5Zr0.5O2", "r²SCAN+rVV10": 22.4, "r²SCAN": 23.1, "PBEsol": 23.7, "LDA": 22.2, "HSE06": 22.3}, {"member": "HfO2", "r²SCAN+rVV10": 20.6, "r²SCAN": 21.3, "PBEsol": 21.9, "LDA": 20.7, "HSE06": 20.5}, {"member": "ZrO2", "r²SCAN+rVV10": 24.4, "r²SCAN": 25.2, "PBEsol": 25.7, "LDA": 23.9, "HSE06": 24.2}], "agreement": {"margin": 0.2, "all methods": {"on_each_member's_sign": {"agree": 3, "disagree": 0}, "on_each_pair's_order": {"agree": 3, "disagree": 0}}, "r²SCAN against r²SCAN+rVV10": {"on_each_member's_sign": {"agree": 3, "disagree": 0}, "on_each_pair's_order": {"agree": 3, "disagree": 0}, "mean_difference": 0.733, "mean_absolute_difference_as_percent_of_the_mean_size": 3.3, "mean_absolute_difference_in_changes_between_members_as_percent_of_their_mean_size": 2.6}, "PBEsol against r²SCAN+rVV10": {"on_each_member's_sign": {"agree": 3, "disagree": 0}, "on_each_pair's_order": {"agree": 3, "disagree": 0}, "mean_difference": 1.3, "mean_absolute_difference_as_percent_of_the_mean_size": 5.8, "mean_absolute_difference_in_changes_between_members_as_percent_of_their_mean_size": 0.0}, "LDA against r²SCAN+rVV10": {"on_each_member's_sign": {"agree": 3, "disagree": 0}, "on_each_pair's_order": {"agree": 3, "disagree": 0}, "mean_difference": -0.2, "mean_absolute_difference_as_percent_of_the_mean_size": 1.2, "mean_absolute_difference_in_changes_between_members_as_percent_of_their_mean_size": 15.8}, "HSE06 against r²SCAN+rVV10": {"on_each_member's_sign": {"agree": 3, "disagree": 0}, "on_each_pair's_order": {"agree": 3, "disagree": 0}, "mean_difference": -0.133, "mean_absolute_difference_as_percent_of_the_mean_size": 0.6, "mean_absolute_difference_in_changes_between_members_as_percent_of_their_mean_size": 2.6}}}, {"quantity": "the polar phase's e33, in C/m²", "methods_and_checks": ["DFT, for one domain at 0 K, from structures that the learned potential PET-MAD proposed. Each functional has its own relaxations. Signs are for an axis along the polarisation, as counted from the fluorite structure. This quantity wasn't checked against measurements in HfO2 or ZrO2."], "members": [{"member": "Hf0.5Zr0.5O2", "r²SCAN+rVV10": -1.45, "r²SCAN": -1.3, "PBEsol": -1.36, "LDA": -1.53, "HSE06": -1.27}, {"member": "HfO2", "r²SCAN+rVV10": -1.37, "r²SCAN": -1.25, "PBEsol": -1.29, "LDA": -1.42, "HSE06": -1.25}, {"member": "ZrO2", "r²SCAN+rVV10": -1.56, "r²SCAN": -1.38, "PBEsol": -1.45, "LDA": -1.66, "HSE06": -1.31}], "agreement": {"margin": 0.015, "all methods": {"on_each_member's_sign": {"agree": 3, "disagree": 0}, "on_each_pair's_order": {"agree": 3, "disagree": 0}}, "r²SCAN against r²SCAN+rVV10": {"on_each_member's_sign": {"agree": 3, "disagree": 0}, "on_each_pair's_order": {"agree": 3, "disagree": 0}, "mean_difference": 0.15, "mean_absolute_difference_as_percent_of_the_mean_size": 10.3, "mean_absolute_difference_in_changes_between_members_as_percent_of_their_mean_size": 31.6}, "PBEsol against r²SCAN+rVV10": {"on_each_member's_sign": {"agree": 3, "disagree": 0}, "on_each_pair's_order": {"agree": 3, "disagree": 0}, "mean_difference": 0.0933, "mean_absolute_difference_as_percent_of_the_mean_size": 6.4, "mean_absolute_difference_in_changes_between_members_as_percent_of_their_mean_size": 15.8}, "LDA against r²SCAN+rVV10": {"on_each_member's_sign": {"agree": 3, "disagree": 0}, "on_each_pair's_order": {"agree": 3, "disagree": 0}, "mean_difference": -0.0767, "mean_absolute_difference_as_percent_of_the_mean_size": 5.3, "mean_absolute_difference_in_changes_between_members_as_percent_of_their_mean_size": 26.3}, "HSE06 against r²SCAN+rVV10": {"on_each_member's_sign": {"agree": 3, "disagree": 0}, "on_each_pair's_order": {"agree": 3, "disagree": 0}, "mean_difference": 0.183, "mean_absolute_difference_as_percent_of_the_mean_size": 12.6, "mean_absolute_difference_in_changes_between_members_as_percent_of_their_mean_size": 68.4}}}, {"quantity": "the polar phase's d33 with its plane clamped, in pm/V", "methods_and_checks": ["DFT, for one domain at 0 K, from structures that the learned potential PET-MAD proposed. Each functional has its own relaxations. Signs are for an axis along the polarisation, as counted from the fluorite structure. This quantity wasn't checked against measurements in HfO2 or ZrO2."], "members": [{"member": "Hf0.5Zr0.5O2", "r²SCAN+rVV10": -3.86, "r²SCAN": -3.42, "PBEsol": -3.72, "LDA": -4.07, "HSE06": -3.23}, {"member": "HfO2", "r²SCAN+rVV10": -3.48, "r²SCAN": -3.16, "PBEsol": -3.41, "LDA": -3.62, "HSE06": -3.13}, {"member": "ZrO2", "r²SCAN+rVV10": -4.28, "r²SCAN": -3.75, "PBEsol": -4.08, "LDA": -4.53, "HSE06": -3.4}], "agreement": {"margin": 0.05, "all methods": {"on_each_member's_sign": {"agree": 3, "disagree": 0}, "on_each_pair's_order": {"agree": 3, "disagree": 0}}, "r²SCAN against r²SCAN+rVV10": {"on_each_member's_sign": {"agree": 3, "disagree": 0}, "on_each_pair's_order": {"agree": 3, "disagree": 0}, "mean_difference": 0.43, "mean_absolute_difference_as_percent_of_the_mean_size": 11.1, "mean_absolute_difference_in_changes_between_members_as_percent_of_their_mean_size": 26.3}, "PBEsol against r²SCAN+rVV10": {"on_each_member's_sign": {"agree": 3, "disagree": 0}, "on_each_pair's_order": {"agree": 3, "disagree": 0}, "mean_difference": 0.137, "mean_absolute_difference_as_percent_of_the_mean_size": 3.5, "mean_absolute_difference_in_changes_between_members_as_percent_of_their_mean_size": 16.3}, "LDA against r²SCAN+rVV10": {"on_each_member's_sign": {"agree": 3, "disagree": 0}, "on_each_pair's_order": {"agree": 3, "disagree": 0}, "mean_difference": -0.2, "mean_absolute_difference_as_percent_of_the_mean_size": 5.2, "mean_absolute_difference_in_changes_between_members_as_percent_of_their_mean_size": 13.7}, "HSE06 against r²SCAN+rVV10": {"on_each_member's_sign": {"agree": 3, "disagree": 0}, "on_each_pair's_order": {"agree": 3, "disagree": 0}, "mean_difference": 0.62, "mean_absolute_difference_as_percent_of_the_mean_size": 16.0, "mean_absolute_difference_in_changes_between_members_as_percent_of_their_mean_size": 66.2}}}, {"quantity": "the tetragonal phase's mean static permittivity", "methods_and_checks": ["DFT, for one domain at 0 K, from structures that the learned potential PET-MAD proposed. Each functional has its own relaxations. Against measurements, the static permittivity of stress-free cells in r²SCAN+rVV10 had errors of −31 to +145% (8 values) in HfO2 and its alloys and −11 to +27% (6 values) in ZrO2 and its alloys."], "members": [{"member": "Hf0.5Zr0.5O2", "note": "In r²SCAN and HSE06 the tetragonal cell has distorted with the cell's own period, and only 53 to 57% of the Hf and Zr that could have eight bonds keep them. That can halve its permittivity. The other methods are in a less distorted form. The tetragonal phase's atoms moved further after its cell was relaxed, which leaves a stress of 1.0 GPa in r²SCAN.", "r²SCAN+rVV10": 47.7, "r²SCAN": 40.0, "PBEsol": 50.5, "LDA": 41.7, "HSE06": 37.3}, {"member": "HfO2", "note": "In r²SCAN+rVV10, r²SCAN, PBEsol and HSE06 the tetragonal cell has distorted with the cell's own period, and only 40 to 50% of the Hf and Zr that could have eight bonds keep them. That can halve its permittivity. The other methods are in a less distorted form. In r²SCAN+rVV10 the tetragonal cell would deform if it were wholly free, so its permittivity is only that of a held cell. The other methods weren't tested for that. The tetragonal phase's atoms moved further after its cell was relaxed, which leaves a stress of 1.1 GPa in r²SCAN+rVV10.", "PBEsol": 33.5, "LDA": 45.5, "HSE06": 30.8}, {"member": "ZrO2", "r²SCAN+rVV10": 48.1, "r²SCAN": 57.4, "PBEsol": 51.6, "LDA": 39.4, "HSE06": 55.4}]}, {"quantity": "the monoclinic phase's mean static permittivity", "methods_and_checks": ["DFT, for one domain at 0 K, from structures that the learned potential PET-MAD proposed. Each functional has its own relaxations. Against measurements, the static permittivity of stress-free cells in r²SCAN+rVV10 had errors of −31 to +145% (8 values) in HfO2 and its alloys and −11 to +27% (6 values) in ZrO2 and its alloys."], "members": [{"member": "Hf0.5Zr0.5O2", "r²SCAN+rVV10": 18.1, "r²SCAN": 18.5, "PBEsol": 19.0, "LDA": 18.0, "HSE06": 17.8}, {"member": "HfO2", "r²SCAN+rVV10": 17.0, "r²SCAN": 17.4, "PBEsol": 17.9, "LDA": 17.1, "HSE06": 16.8}, {"member": "ZrO2", "r²SCAN+rVV10": 19.3, "r²SCAN": 19.7, "PBEsol": 20.1, "LDA": 19.0, "HSE06": 18.9}], "agreement": {"margin": 0.2, "all methods": {"on_each_member's_sign": {"agree": 3, "disagree": 0}, "on_each_pair's_order": {"agree": 3, "disagree": 0}}, "r²SCAN against r²SCAN+rVV10": {"on_each_member's_sign": {"agree": 3, "disagree": 0}, "on_each_pair's_order": {"agree": 3, "disagree": 0}, "mean_difference": 0.4, "mean_absolute_difference_as_percent_of_the_mean_size": 2.2, "mean_absolute_difference_in_changes_between_members_as_percent_of_their_mean_size": 0.0}, "PBEsol against r²SCAN+rVV10": {"on_each_member's_sign": {"agree": 3, "disagree": 0}, "on_each_pair's_order": {"agree": 3, "disagree": 0}, "mean_difference": 0.867, "mean_absolute_difference_as_percent_of_the_mean_size": 4.8, "mean_absolute_difference_in_changes_between_members_as_percent_of_their_mean_size": 4.3}, "LDA against r²SCAN+rVV10": {"on_each_member's_sign": {"agree": 3, "disagree": 0}, "on_each_pair's_order": {"agree": 3, "disagree": 0}, "mean_difference": -0.1, "mean_absolute_difference_as_percent_of_the_mean_size": 0.9, "mean_absolute_difference_in_changes_between_members_as_percent_of_their_mean_size": 17.4}, "HSE06 against r²SCAN+rVV10": {"on_each_member's_sign": {"agree": 3, "disagree": 0}, "on_each_pair's_order": {"agree": 3, "disagree": 0}, "mean_difference": -0.3, "mean_absolute_difference_as_percent_of_the_mean_size": 1.7, "mean_absolute_difference_in_changes_between_members_as_percent_of_their_mean_size": 8.7}}}]}